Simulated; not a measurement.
{"title": "A matched pair for the selective deposition of Ru: RuO₄, with no inhibitor, on Ru(0001) and on methylated SiO₂", "precursor": "RuO₄ [ruthenium tetroxide]", "co-reactant": "H₂ [hydrogen]", "series": ["Selective deposition: each precursor, with no inhibitor, on two surfaces. The first is bare Ru(0001), and the second is amorphous SiO₂ with 4.1 Si–CH₃ per nm²", "Selective deposition: RuO₄ [ruthenium tetroxide], with no inhibitor, on two surfaces. The first is bare Ru(0001), and the second is each member in turn"], "method": "Plane-wave PAW DFT, on periodic slabs. Learned potentials quenched any glass and proposed the poses and paths, and r²SCAN+rVV10 refined the lowest, so it gives the structures, bond lengths and charges. The other functionals' energies are single points on those structures, with hybrids only where the slab has a gap. A lower pose or path may exist, and only a few sorts of first reaction were searched.", "known_errors": "Such calculations failed our test of whether they predict a measured selectivity. A kinetic rule, which we fixed beforehand, turned their energies into a call of growth on one surface, on the other, or with no selectivity. It was right for 22 of 50 published cases (44%), where always saying “no selectivity” is right for 25. Of the 25 selective cases it got 6 and had 3 backwards, and it called 9 of the other 25 selective. Where all the functionals agreed it was right for 19 of 38. On 24 further cases it got 11, as does that same guess. This tests the slabs, the energies and that rule together, and says nothing of any one energy's accuracy. The simpler comparisons of rates that are given here weren't tested themselves, and neither they nor the methods' agreement should be read as a forecast of whether or where a film grows. Each surface is one small, ideal patch, which is taken to stay as it is. A rate is that of the most reactive site that was found, however scarce, so a face with few such sites can seem as reactive as one with many. Steps, grain boundaries, dirt, later reactions, the precursor's decomposition in the gas and the growth of nuclei are left out, so a ratio of first steps' rates isn't a film's selectivity. This method's transition states missed our check against measurements: r²SCAN+rVV10 put 18 of 19, mostly of small molecules on silicon and metals, lower against the gas than experiments do, and was off by 0.38 eV on average (76% of their mean size, or 3.7 decades in a rate at 250 °C), and rev-vdW-DF2 by 0.30 eV (59%). A second check judged r²SCAN+rVV10's mean errors by pass marks that we fixed beforehand. Its measurements are mostly of small molecules, and its desorptions mostly of weakly bound ones, near 200 K. The 55 free-energy barriers to desorption from metals were 22% off, mostly too high, which passes, but is no better than guessing one value for all (rev-vdW-DF2 was 30% off, mostly too low, and misses). Without Au and Ag r²SCAN+rVV10's error is 32%, which would miss. The 31 on bare oxides and graphite were 18% off, which passes (rev-vdW-DF2 was 29% off, and misses). The 20 prefactors of desorption were 1.5 decades off, mostly too high, which only just passes, but is no better than guessing one value for all. The 16 free-energy barriers to a first reaction on metals were 26% off, mostly too low, which misses (rev-vdW-DF2 was 26% off, mostly too low, and misses). The 14 free-energy barriers to a layer's decomposition on metals were 51% off, mostly too high, which misses, and is no better than guessing one value for all (rev-vdW-DF2 was 50% off, and misses). The worst was four times too high, in a perfect layer that left its fragments no free site, and 3 more layers gave no value. The 10 chances that a precursor reacts at a collision were 4.2 decades off, too high in 8, which misses, and is no better than guessing one value for all (rev-vdW-DF2 was 4.0 decades off, too high in 8, and misses). About half of those references are our estimates from the dose that saturates a face, whereas the calculation is for its best site. The 12 chances that H₂ or CH₄ reacts at a collision with a metal were 1.6 decades off, too high in 12, which passes (rev-vdW-DF2 was 1.0 decades off, too high in 10, and passes). The 43 full layers' densities were 27% off, which misses. On metals the outcome was right for 42 of 43 molecules that react on heating, and 18 of 27 that leave whole, which misses. Another 5 of its slowest cases hadn't ended. No rate was checked for a precursor of Mo, Ru or Hf, on a native oxide, or for any precursor on a layer. The methylated SiO₂ slab may not be in its lowest form. ", "definitions": "Energies are electronic ones, in eV, with no zero-point term. A binding energy, a top and a reaction energy count from the surface and the molecule apart, and are negative where they lie lower. A reaction's top is its highest saddle, or what stands in for one, and its products may lie higher still. Its barrier is that top above the whole molecule's bound state, as it's given. No barrier was searched between that state and the gas or a path's start, so the desorption barrier is taken as the binding's size. A reaction's values are those of the site where its path was followed, and its product may lie lower at another. A table of the fastest reaction's rates takes each method's own fastest at each temperature. A star marks what is bound to the surface, and ·H a molecule or ligand that has taken up a hydrogen.", "rates": {"about": "Rates are by transition-state theory, from each named method's energies on r²SCAN+rVV10's structures, with a value for each temperature. The spread is the range of the methods' logarithms. rev-vdW-DF2 and optB88-vdW are close kin, so their agreement shows little. Gases are ideal, with their translation, rigid rotation, symmetry number and spin. Calculated vibrations are r²SCAN+rVV10's harmonic ones, of the whole molecule and of the surface's light atoms that it engages. A small imaginary one counts as real, and any under 50 cm⁻¹ is raised to that. Estimated vibrations come from a rule of ours, which turns a gas's rigid motions into soft vibrations and is fitted to calculated ones, so their prefactors are only typical ones. On 919 calculated states, most of them outside that fit, it misses the free energy's thermal part by 12% on average (about 13-fold in a rate at 280 °C), and by far more with bulky ligands, so it's shifted to match a like calculated state where there is one. Every site is taken to cover 0.2 nm², to match the calculated one, to ignore its neighbours and to trap each molecule that strikes it while it's empty. Desorption follows from that by detailed balance. “At once” marks a constant over kT/h, about 10¹³ s⁻¹, where this theory fails and no spread is given. A reaction's rate is how fast an unreacted site is converted for good, if that were its only reaction. A product can fall back until its by-product leaves, or until a further step uses it up, which is assumed to take a second. Only the time that a site spends unreacted is counted, so a rate can exceed that step's. An H atom that splits off an arriving molecule on a metal is assumed not to return. The rate includes the wait for a molecule, so it can't exceed the collisions, and methods that all reach that limit may still differ on the barrier. Tunnelling, other conformers and a weakly bound molecule's free gliding are left out, so the spread isn't the whole error. These are single steps on an ideal face, and not rates of growth.", "celsius": [150, 250, 350], "pressures_Pa": {"precursor": 10, "co-reactant": 100}}, "surfaces": {"Ru(0001)": {"is": "bare Ru(0001)", "work_function_eV": {"r²SCAN+rVV10": 5.15}}, "methylated SiO₂": {"is": "amorphous SiO₂ with 4.1 Si–CH₃ per nm²", "note": "This is one patch of 1.5 nm² of one glass, whose sites differ from each other and from other patches'. It has strained small rings, and hollows about 5 Å deep. Its CH₃ are crowded, so taking one off can also release strain.", "slab's_band_edges_from_the_vacuum_eV": {"r²SCAN+rVV10": {"highest_filled": -7.25, "lowest_empty": -1.11}, "HSE06-D3(BJ)": {"highest_filled": -7.93, "lowest_empty": -0.94}}}}, "precursor_on_the_clean_surfaces": {"Ru(0001)": {"cell": "1.01 nm², 64 atoms before the gas, 3×3 k-points and 540 eV", "doubts": ["Some of these results are doubtful; see the notes after them."], "whole_molecule": {"held_by": "9 bonds between its O and the face's Ru and 1 bond between its Ru and the face's Ru", "shortest_distances_Å": {"its O to the face's Ru": 2.13, "its Ru to the face's Ru": 2.78}, "its_most_stretched_bond": "Ru–O, by 17%", "bader_charge_of_the_bound_molecule_e": -1.9, "binding_energy_eV": {"r²SCAN+rVV10": -4.76, "rev-vdW-DF2": -4.09, "optB88-vdW": -4.15, "spread": "0.67 eV (14%)"}, "vibrations": "calculated", "desorption": {"log10_prefactor_per_second_at_250_C": 16.8, "log10_rate_constant_per_second": {"r²SCAN+rVV10": [-39.2, -28.5, -21.2], "rev-vdW-DF2": [-31.1, -21.9, -15.7], "optB88-vdW": [-31.9, -22.5, -16.2], "spread": [8.1, 6.6, 5.5]}}}, "fastest_reaction_by_r²SCAN+rVV10_at_250_C": {"equation": "RuO₄ → RuO₃* + O*", "doubts": ["Some of these results are doubtful; see the notes after them."], "sort": "scission of its Ru–O bond", "lengths_at_its_top_Å": {"Ru–O, parting": 2.31}, "bader_charge_of_the_gas's_atoms_at_its_end_e": -2.4, "barrier_eV": "Its top lies below the bound state that is given.", "top_eV": {"r²SCAN+rVV10": -5.26, "rev-vdW-DF2": -4.54, "optB88-vdW": -4.56, "spread": "0.72 eV (14%)"}, "reaction_energy_eV": {"r²SCAN+rVV10": -5.64, "rev-vdW-DF2": -4.83, "optB88-vdW": -4.86, "spread": "0.81 eV (14%)"}, "vibrations": "calculated", "notes_on_the_results": {"doubts": ["One of its bonds parts where no saddle was located, so its saddle is that of another stage.", "Its reaction energy is that of a lower form of the product, to which no way was calculated."]}}, "log10_rate_of_the_fastest_reaction_per_site_per_second": {"r²SCAN+rVV10": [4.3, 4.3, 4.2], "rev-vdW-DF2": [4.3, 4.3, 4.2], "optB88-vdW": [4.3, 4.3, 4.2], "spread": [0.0, 0.0, 0.0]}, "notes_on_the_results": {"doubts": ["The search for poses also met a reacted state (RuO₄ → RuO₂* + O* + O*) at about -6.7 eV in r²SCAN+rVV10, below the bound molecule and every product on the surface that is given. No path to it is given, so the molecule may be held more firmly than these values and rates suggest.", "One of its paths starts from a minimum at about -5.3 eV in r²SCAN+rVV10, which lies below the bound molecule but wasn't counted as whole. A molecule that settles there is held more firmly, and may face higher barriers, than is given."]}}, "methylated SiO₂": {"cell": "1.45 nm², 113 atoms before the gas, 1×1 k-points and 540 eV", "doubts": ["Some of these results are doubtful; see the notes after them."], "whole_molecule": {"held_by": "no bond or hydrogen bond, going by distances", "shortest_distances_Å": {"its Ru to the face's O": 3.34}, "bader_charge_of_the_bound_molecule_e": -0.04, "binding_energy_eV": {"r²SCAN+rVV10": -0.55, "rev-vdW-DF2": -0.43, "optB88-vdW": -0.65, "HSE06-D3(BJ)": -0.65, "ωB97M-V": -0.54, "spread": "0.22 eV (40%)"}, "vibrations": "calculated", "desorption": {"log10_prefactor_per_second_at_250_C": 15.2, "log10_rate_constant_per_second": {"r²SCAN+rVV10": [10.0, 11.0, 11.7], "rev-vdW-DF2": [11.5, 12.2, 12.7], "optB88-vdW": [8.8, 10.0, 10.9], "HSE06-D3(BJ)": [8.8, 10.1, 10.9], "ωB97M-V": [10.1, 11.1, 11.7], "spread": [2.7, 2.2, 1.8]}}}, "fastest_reaction_by_r²SCAN+rVV10_at_250_C": {"equation": "C–H* + RuO₄ → C–(RuO₄·H)*", "doubts": ["Some of these results are doubtful; see the notes after them."], "sort": "addition of the face's C–H to two of its oxo ligands", "lengths_at_its_top_Å": {"C–H, parting": 1.45, "H–O, forming": 1.13, "O–C, forming": 2.19}, "bader_charge_of_the_gas's_atoms_at_its_end_e": -1.2, "barrier_eV": {"r²SCAN+rVV10": 1.38, "rev-vdW-DF2": 1.32, "optB88-vdW": 1.41, "HSE06-D3(BJ)": 1.31, "ωB97M-V": 1.36, "spread": "0.10 eV (7%)"}, "top_eV": {"r²SCAN+rVV10": 0.83, "rev-vdW-DF2": 0.89, "optB88-vdW": 0.75, "HSE06-D3(BJ)": 0.66, "ωB97M-V": 0.82, "spread": "0.23 eV (28%)"}, "reaction_energy_eV": {"r²SCAN+rVV10": -1.09, "rev-vdW-DF2": -0.81, "optB88-vdW": -0.96, "HSE06-D3(BJ)": -1.9, "ωB97M-V": -2.3, "spread": "1.49 eV (137%)"}, "vibrations": "calculated", "log10_prefactor_per_second_at_250_C": 11.6, "notes_on_the_results": {"doubts": ["Its reaction energy is that of a lower form of the product, to which no way was calculated."]}}, "log10_rate_of_the_fastest_reaction_per_site_per_second": {"r²SCAN+rVV10": [-9.3, -7.5, -6.2], "rev-vdW-DF2": [-10.0, -8.1, -7.1], "optB88-vdW": [-8.4, -6.7, -5.9], "HSE06-D3(BJ)": [-7.3, -5.8, -4.8], "ωB97M-V": [-9.1, -7.3, -6.1], "spread": [2.7, 2.3, 2.3]}, "other_reactions": [{"equation": "RuO₄ → RuO₄*, with its Ru=O added across a bond of the face's Si, which opens", "r²SCAN+rVV10": {"top_eV": 1.31, "reaction_energy_eV": 0.41}, "notes_on_the_results": {"doubts": ["At 250 °C its product mostly falls back."]}}, {"equation": "RuO₄ → RuO₄, which only trades O with the face, and is left with no bond to it", "doubts": ["Some of these results are doubtful; see the notes after them."], "r²SCAN+rVV10": {"top_eV": 1.92, "reaction_energy_eV": -0.35}, "notes_on_the_results": {"doubts": ["Another proposed path, which might be lower, came to nothing in DFT.", "Its saddle is very loose, or another motion's.", "Bonds other than its own changed too, and the energies include that.", "Its product is a neutral RuO₄ with no bond to the face, which could desorb. That wasn't calculated, so its rate isn't that of anything's staying, and leaves out any escape before that product falls back."]}}], "notes_on_the_results": {"doubts": ["The search for poses also met a reacted state (RuO₄ → RuO₄(CH₃)*, with what it took from the face in brackets) at about -2.4 eV in r²SCAN+rVV10, below the bound molecule and every product on the surface that is given. No path to it is given, so the molecule may be held more firmly than these values and rates suggest."]}}}, "co_reactant_on_the_clean_surface": {"Ru(0001)": {"cell": "1.01 nm², 64 atoms before the gas, 3×3 k-points and 510 eV", "doubts": ["Some of these results are doubtful; see the notes after them."], "whole_molecule": {"held_by": "2 bonds between its H and the face's Ru", "shortest_distances_Å": {"its H to the face's Ru": 1.7}, "its_most_stretched_bond": "H–H, by 28%", "bader_charge_of_the_bound_molecule_e": -0.07, "binding_energy_eV": {"r²SCAN+rVV10": -0.68, "rev-vdW-DF2": -0.51, "optB88-vdW": -0.43, "spread": "0.25 eV (37%)"}, "vibrations": "calculated", "desorption": {"log10_prefactor_per_second_at_250_C": 14.7, "log10_rate_constant_per_second": {"r²SCAN+rVV10": [7.1, 8.5, 9.5], "rev-vdW-DF2": [9.1, 10.2, 10.9], "optB88-vdW": [10.1, 11.0, 11.6], "spread": [3.0, 2.5, 2.1]}}}, "fastest_reaction_by_r²SCAN+rVV10_at_250_C": {"equation": "H₂ → H* + H*", "doubts": ["Some of these results are doubtful; see the notes after them."], "sort": "scission of its H–H bond", "lengths_at_its_top_Å": {"H–H, parting": 1.17}, "bader_charge_of_the_gas's_atoms_at_its_end_e": -0.56, "barrier_eV": {"r²SCAN+rVV10": 0.02, "rev-vdW-DF2": 0.03, "optB88-vdW": 0.04, "spread": "0.02 eV"}, "top_eV": {"r²SCAN+rVV10": -0.66, "rev-vdW-DF2": -0.48, "optB88-vdW": -0.38, "spread": "0.28 eV (42%)"}, "reaction_energy_eV": {"r²SCAN+rVV10": -1.38, "rev-vdW-DF2": -1.17, "optB88-vdW": -1.04, "spread": "0.34 eV (25%)"}, "vibrations": "calculated", "notes_on_the_results": {"doubts": ["By r²SCAN+rVV10 at 250 °C its H could return within a second, so its rate holds only if that H is carried off."]}}, "log10_rate_of_the_fastest_reaction_per_site_per_second": {"r²SCAN+rVV10": [6.3, 6.2, 6.2], "rev-vdW-DF2": [6.3, 6.2, 6.2], "optB88-vdW": [6.3, 6.2, 6.2], "spread": [0.0, 0.0, 0.0]}, "notes_on_the_results": {"doubts": ["The bound molecule has a bond far longer than in the gas (H–H, by 28%), so it's only loosely called whole."]}}}, "comparison": {"about": "These are calculated steps on ideal slabs, and no forecast of whether or where a film grows, even where the methods agree. A rule that we built on such steps called 22 of 50 published cases of selective deposition rightly (44%), where always saying “no selectivity” gets 25. What follows comes from the same states as the rates above. The precursor's uptake is how often an empty site gains it for at least a second. Where the bound molecule stays that long, every collision is assumed to count, less any that a calculated saddle before that state turns back. Otherwise it's the collisions times the chance of its likeliest reaction that leaves its central atom there. It has a range where a product can fall back or carry that atom off, or where the whole molecule, if it ignored its neighbours, would fill most sites but leaves within a second, as the further step that uses that state up takes a second or no time. Where r²SCAN+rVV10 has a by-product leave within that second, its calculated exit is the further step, and gives no range.", "log10_of_the_precursor's_uptake_on_Ru(0001)_over_that_on_methylated SiO₂": {"r²SCAN+rVV10": [13.6, 11.7, 10.4], "rev-vdW-DF2": [14.3, 12.3, 11.3], "optB88-vdW": [12.7, 11.0, 10.1], "spread": [1.6, 1.3, 1.2]}, "at_250_C": "By r²SCAN+rVV10, on Ru(0001) the precursor binds by 4.8 eV and stays, and is assumed to be taken up at every collision, which is an upper limit, as any barrier on its way in is left out. On methylated SiO₂ the precursor is taken up by reacting (C–H* + RuO₄ → C–(RuO₄·H)*), at about 10^-7 s⁻¹. On methylated SiO₂ a reaction whose path wasn't found could be faster. Its calculated uptake is at least tenfold faster on Ru(0001) by all 3 methods."}}